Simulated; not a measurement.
{"formula": "ScPtGa4", "space_group": "Cmcm", "property": "electric field gradients and quadrupole couplings", "method": {"name": "r²SCAN", "program": "dft", "known_error": "These runs use's own PAW data, which differ from the ground state's."}, "notes": ["The gradients are for atoms at rest. Vzz is the tensor's principal value of largest size. A coupling is the size of eQVzz/h, for the isotope's tabulated quadrupole moment Q (Stone, IAEA, INDC(NDS)-0833, 2021). A site's number counts its element's sites in the structure's order.", "Spin–orbit coupling is left out, which can move the gradients at and beside Pt. In our tests it moved some heavy elements' by next to nothing, and Bi's in Bi₂Se₃ by over half.", "We haven't compared a gradient at Pt with measurement, so the known error doesn't cover it."], "caution": "Some of these results are doubtful; see the notes after them.", "structure": {"cell": {"a": 4.122, "b": 14.848, "c": 6.745}, "sites": [["Sc", "4c", 0, 0.3711, 0.25], ["Pt", "4c", 0, 0.7217, 0.25], ["Ga", "4a", 0, 0, 0], ["Ga", "4c", 0, 0.5545, 0.25], ["Ga", "8f", 0, 0.1749, 0.0463]], "relaxed_in": "r²SCAN", "starting_structure": "a calculated one from the Alexandria database"}, "values": {"sites": {"Sc": {"Vzz_1e21_V_per_m2": 3.45, "asymmetry": 0.65, "isotope": "45Sc", "quadrupole_coupling_size_MHz": 18.3, "highest_NQR_line_MHz": 3.75}, "Pt": {"Vzz_1e21_V_per_m2": 10.3, "asymmetry": 0.18, "Vzz_axis": "along c"}, "Ga1": {"Vzz_1e21_V_per_m2": -7.04, "asymmetry": 0.68, "isotope": "69Ga", "quadrupole_coupling_size_MHz": 29.1, "highest_NQR_line_MHz": 15.6}, "Ga2": {"Vzz_1e21_V_per_m2": -12.1, "asymmetry": 0.29, "isotope": "69Ga", "quadrupole_coupling_size_MHz": 50.0, "highest_NQR_line_MHz": 25.3}, "Ga3": {"Vzz_1e21_V_per_m2": 3.66, "asymmetry": 0.57, "isotope": "69Ga", "quadrupole_coupling_size_MHz": 15.1, "highest_NQR_line_MHz": 7.97}}}, "ground_state": {"method": "r²SCAN", "program": "dft", "energy_above_hull_meV_per_atom": 56, "magnetic_order": "none"}, "notes_on_the_results": {"notes": ["At Pt, a coarser mesh of k-points changes the gradient by 6%.", "By Löwdin's projections in the DFT code, Pt's d orbitals hold 8.96 electrons, and dxy + dx²−y² − (dxz + dyz)/2 − dz² is −0.02, with z along the axis of Vzz. These counts move charge from anions to cations, so they compare only between sites with like neighbours, and to about 0.03 electron. A positive imbalance makes Vzz more positive, but uneven p orbitals, which aren't counted, often outweigh it.", "The gradient at Pt is what is left of large parts that cancel.", "At Sc, Ga1, Ga2 and Ga3, a coarser mesh of k-points may change the gradient by up to a quarter, or by 0.04 × 10²¹ V/m² where it is small.", "The remaining notes are on the crystal's structure and ground state.", "The crystal's relaxation began in space group P2_1/m with 12 atoms in the primitive cell, and ended within 0.03 Å of the higher symmetry of space group Cmcm."]}, "run_times": {"this_property": ["r²SCAN single point with electric field gradients (12 atoms, 1,120 k-points): 49 s on 4 vCPUs (Intel Xeon).", "r²SCAN single point with electric field gradients on a coarser k-mesh as a check (12 atoms, 480 k-points): 60 s on 4 vCPUs (Intel Xeon).", "r²SCAN single point (12 atoms, 480 k-points): 18 s on 16 vCPUs (AMD EPYC).", "Together these used 12 vCPU-minutes."]}}